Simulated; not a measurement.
{"formula": "CeNi2P2", "space_group": "I4/mmm", "property": "Bader charges", "method": {"name": "r²SCAN, with Bader's analysis of the density", "program": "our DFT code", "known_error": "In our tests on over 100 crystals, our DFT code's and VASP's mean charges of an element differed by 0.01 e in the median, and by about 0.3 e at most, in perchlorates, where our DFT code's match a calculation with all the electrons."}, "notes": ["A Bader charge is not an oxidation state: in a salt it's usually smaller, and in an alloy it also counts how the atoms share the space.", "Our own script averages the atoms' charges, and gives any maximum of the density on a bond between two like atoms of a non-metal or metalloid to those atoms.", "Electrons between the atoms, as in an electride, count as an atom's unless the density has a maximum there.", "The remaining notes are on the crystal's structure and ground state.", "A real form can lie above another if it is made at high pressure or temperature. DFT can also misrank two forms, as r²SCAN puts rutile above anatase, and hcp Co above bcc.", "r²SCAN leaves the 4f electron of trivalent Ce at the Fermi level, which can make an insulator a metal. A partly filled 4f shell has several states in r²SCAN, and a calculation can end in one that is up to 0.1 eV per atom above the lowest.", "r²SCAN can give a metal moments that are too large, or that the real one lacks, and can choose the wrong order."], "caution": "The crystal's structure or ground state is in some doubt; see the notes after the results.", "values": {"mean_charges_e": {"Ce": 1.54, "Ni": 0.02, "P": -0.78}, "mean_basin_volumes_Å3": {"Ce": 18.3, "Ni": 11.3, "P": 16.4}}, "structure": {"cell": {"a": 3.906, "c": 9.677}, "sites": [["Ce", "2a", 0, 0, 0], ["Ni", "4d", 0, 0.5, 0.25], ["P", "4e", 0, 0, 0.37]], "relaxed_in": "r²SCAN", "starting_structure": "a calculated one from the Materials Project"}, "ground_state": {"method": "r²SCAN", "program": "our DFT code", "energy_above_hull_meV_per_atom": 35, "magnetic_order": "antiferromagnetic"}, "notes_on_the_results": {"notes": ["The remaining notes are on the crystal's structure and ground state.", "The crystal lies 35 meV per atom above another structure of this formula, one built by analogy with a form of ThNi₂P₂, in space group Pnma."]}, "run_times": {"this_property": ["Our DFT code, r²SCAN single point with Bader charges (10 atoms, 600 k-points, spin-polarised): 77 s on 16 vCPUs (AMD EPYC)."]}}